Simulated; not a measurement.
{"material": "amorphous Ta₀.₉La₀.₁O₁.₇₅N₀.₄₄ on 4H-SiC", "family": "amorphous insulators on GaN and silicon carbide", "design": {"channel": "4H-SiC", "host": "Ta", "guest": "La", "share": 0.1, "nitrogen": 0.2}, "what": "one periodic stack of amorphous Ta₀.₉La₀.₁O₁.₇₅N₀.₄₄ and 4H-SiC(0001), with two interfaces", "formula": "La3Ta26C120H24N15O59Si120", "method": "Quenched from the melt with the learned potential PET-MAD, and partly relaxed in r²SCAN with the channel's inner planes held. The barriers use this stack's line-up, HSE06 edges for the channel, and dielectric-dependent PBE0 edges for the vibrating glass. The channel is two mirrored halves, whose backs are capped with hydrogen and face each other across a gap.", "check_against_measurements": {"summary": "Barriers for holes were compared with 18 photoemission values from three groups, mostly of simple oxides on GaN. A change of insulator within one group's values was 0.63 eV off, against 1.03 eV for predicting no change, but among the metal oxides alone it was hardly better than predicting no change. Barriers for electrons failed the same check (1.6 eV off, no better than no change), and oxynitrides, the interface's own dipole and the other properties are unchecked.", "properties": {"barrier for holes": {"bar": "missed, with an error in a change of 0.63 eV, where 0.5 was allowed and predicting no change gives 1.03", "least_change_taken_as_resolved": "0.65 eV"}}, "failed": {"barrier for electrons": "an error in a change of 1.63 eV, against a bar of 0.50 and 1.60 for predicting no change"}}, "known_limit": "Against 12 measured cases on GaN and SiC, ten of this method's conduction edges were within about 0.8 eV, as often high as low. MgO's was about 3 eV too low, and that of an oxide of Al and Ti 1.5 eV too high. So a change in the barrier for electrons between insulators was no better than predicting none.", "caveats": ["By our own rule, a cell is partly crystallised if its cations' strongest Bragg peak is over half a perfect crystal's. Glassy ones have 0.15 to 0.4 of it, and some lie between.", "The hybrid's gaps of these glasses can miss those of real films by about 2 eV either way. Silica's is 9.9 eV against a measured 8.9 (Afanas'ev and Stesmans, 2000), and MgO's barriers on GaN are 2.3 eV for holes and 0.1 for electrons, against a measured 1.2 and 2.8 (Supardan and colleagues, 2019)."], "quench_ps": 13.8, "partly_crystallised": false, "strongest_bragg_peak_of_the_cations": 0.288, "barriers_ev": {"electrons": -0.278, "holes": 1.532}, "r2scan_gap_at_one_k_point_ev": 2.122, "largest_force_left_ev_angstrom": 0.409, "structure_from_learned_potential": {"lattice_angstrom": [[9.228, 5.328, 0.0], [-9.228, 5.328, 0.0], [0.0, 0.0, 44.779]], "sites_fractional": [["Si", 0.9998, 0.5019, 0.6126], ["Si", 0.1612, 0.8329, 0.6118], ["Si", 0.9971, 0.9965, 0.6126], ["Si", 0.1573, 0.3302, 0.6109], ["Si", 0.3317, 0.6682, 0.611], ["Si", 0.331, 0.1725, 0.6116], ["Si", 0.4963, 0.4996, 0.6125], ["Si", 0.6632, 0.8345, 0.6114], ["Si", 0.4968, 0.0025, 0.6137], ["Si", 0.6684, 0.3366, 0.6127], ["Si", 0.8308, 0.668, 0.6098], ["Si", 0.829, 0.1661, 0.6129], ["C", 0.1661, 0.6688, 0.5982], ["C", 0.3294, 0.0023, 0.5991], ["C", 0.1618, 0.1655, 0.598], ["C", 0.3291, 0.4981, 0.5984], ["C", 0.498, 0.836, 0.598], ["C", 0.5, 0.336, 0.5982], ["C", 0.6616, 0.6662, 0.5979], ["C", 0.8316, 0.9994, 0.5988], ["C", 0.6636, 0.1675, 0.5985], ["C", 0.8334, 0.5019, 0.5976], ["C", 0.9973, 0.8333, 0.5968], ["C", 0.9952, 0.3332, 0.5977], ["Si", 0.1664, 0.667, 0.5559], ["Si", 0.3328, 0.0005, 0.5563], ["Si", 0.1655, 0.166, 0.5557], ["Si", 0.3327, 0.4995, 0.5558], ["Si", 0.4998, 0.8344, 0.5558], ["Si", 0.5003, 0.3339, 0.5559], ["Si", 0.6653, 0.6662, 0.5556], ["Si", 0.8331, 1.0, 0.5562], ["Si", 0.6661, 0.1669, 0.5564], ["Si", 0.8334, 0.4999, 0.5558], ["Si", 0.9998, 0.8335, 0.5553], ["Si", 0.9988, 0.3332, 0.5558], ["C", 0.1667, 0.5, 0.5418], ["C", 0.3333, 0.8333, 0.5418], ["C", 0.1667, 1.0, 0.5418], ["C", 0.3333, 0.3333, 0.5418], ["C", 0.5, 0.6667, 0.5418], ["C", 0.5, 0.1667, 0.5418], ["C", 0.6667, 0.5, 0.5418], ["C", 0.8333, 0.8333, 0.5418], ["C", 0.6667, 1.0, 0.5418], ["C", 0.8333, 0.3333, 0.5418], ["C", 0.0, 0.6667, 0.5418], ["C", 0.0, 0.1667, 0.5418], ["Si", 0.1667, 0.5, 0.4995], ["Si", 0.3333, 0.8333, 0.4995], ["Si", 0.1667, 1.0, 0.4995], ["Si", 0.3333, 0.3333, 0.4995], ["Si", 0.5, 0.6667, 0.4995], ["Si", 0.5, 0.1667, 0.4995], ["Si", 0.6667, 0.5, 0.4995], ["Si", 0.8333, 0.8333, 0.4995], ["Si", 0.6667, 1.0, 0.4995], ["Si", 0.8333, 0.3333, 0.4995], ["Si", 0.0, 0.6667, 0.4995], ["Si", 0.0, 0.1667, 0.4995], ["C", 0.1667, 0.6667, 0.4854], ["C", 0.3333, 0.0, 0.4854], ["C", 0.1667, 0.1667, 0.4854], ["C", 0.3333, 0.5, 0.4854], ["C", 0.5, 0.8333, 0.4854], ["C", 0.5, 0.3333, 0.4854], ["C", 0.6667, 0.6667, 0.4854], ["C", 0.8333, 0.0, 0.4854], ["C", 0.6667, 0.1667, 0.4854], ["C", 0.8333, 0.5, 0.4854], ["C", 0.0, 0.8333, 0.4854], ["C", 0.0, 0.3333, 0.4854], ["Si", 0.1667, 0.6667, 0.4433], ["Si", 0.3333, 0.0, 0.4433], ["Si", 0.1667, 0.1667, 0.4433], ["Si", 0.3333, 0.5, 0.4433], ["Si", 0.5, 0.8333, 0.4433], ["Si", 0.5, 0.3333, 0.4433], ["Si", 0.6667, 0.6667, 0.4433], ["Si", 0.8333, 0.0, 0.4433], ["Si", 0.6667, 0.1667, 0.4433], ["Si", 0.8333, 0.5, 0.4433], ["Si", 0.0, 0.8333, 0.4433], ["Si", 0.0, 0.3333, 0.4433], ["C", 1.0, 0.5, 0.4294], ["C", 0.1667, 0.8333, 0.4294], ["C", 0.0, 0.0, 0.4294], ["C", 0.1667, 0.3333, 0.4294], ["C", 0.3333, 0.6667, 0.4294], ["C", 0.3333, 0.1667, 0.4294], ["C", 0.5, 0.5, 0.4294], ["C", 0.6667, 0.8333, 0.4294], ["C", 0.5, 1.0, 0.4294], ["C", 0.6667, 0.3333, 0.4294], ["C", 0.8333, 0.6667, 0.4294], ["C", 0.8333, 0.1667, 0.4294], ["Si", 1.0, 0.5, 0.3871], ["Si", 0.1667, 0.8333, 0.3871], ["Si", 0.0, 0.0, 0.3871], ["Si", 0.1667, 0.3333, 0.3871], ["Si", 0.3333, 0.6667, 0.3871], ["Si", 0.3333, 0.1667, 0.3871], ["Si", 0.5, 0.5, 0.3871], ["Si", 0.6667, 0.8333, 0.3871], ["Si", 0.5, 1.0, 0.3871], ["Si", 0.6667, 0.3333, 0.3871], ["Si", 0.8333, 0.6667, 0.3871], ["Si", 0.8333, 0.1667, 0.3871], ["C", 0.1667, 0.6667, 0.373], ["C", 0.3333, 0.0, 0.373], ["C", 0.1667, 0.1667, 0.373], ["C", 0.3333, 0.5, 0.373], ["C", 0.5, 0.8333, 0.373], ["C", 0.5, 0.3333, 0.373], ["C", 0.6667, 0.6667, 0.373], ["C", 0.8333, 0.0, 0.373], ["C", 0.6667, 0.1667, 0.373], ["C", 0.8333, 0.5, 0.373], ["C", 0.0, 0.8333, 0.373], ["C", 0.0, 0.3333, 0.373], ["H", 0.1667, 0.6667, 0.3491], ["H", 0.3333, 0.0, 0.3491], ["H", 0.1667, 0.1667, 0.3491], ["H", 0.3333, 0.5, 0.3491], ["H", 0.5, 0.8333, 0.3491], ["H", 0.5, 0.3333, 0.3491], ["H", 0.6667, 0.6667, 0.3491], ["H", 0.8333, 0.0, 0.3491], ["H", 0.6667, 0.1667, 0.3491], ["H", 0.8333, 0.5, 0.3491], ["H", 0.0, 0.8333, 0.3491], ["H", 0.0, 0.3333, 0.3491], ["Si", 0.9991, 0.5031, 0.0006], ["Si", 0.171, 0.836, 0.9993], ["Si", 0.0032, 0.0053, 0.9999], ["Si", 0.1681, 0.3357, 0.0022], ["Si", 0.3336, 0.6661, 0.9999], ["Si", 0.3319, 0.1668, 0.0001], ["Si", 0.4988, 0.5029, 0.0001], ["Si", 0.6705, 0.8366, 0.9995], ["Si", 0.501, 0.0035, 0.0001], ["Si", 0.6696, 0.3365, 0.9994], ["Si", 0.8325, 0.6675, 0.0012], ["Si", 0.8347, 0.1709, 0.9999], ["C", 0.1682, 0.669, 0.0137], ["C", 0.335, 0.0021, 0.0143], ["C", 0.1683, 0.1692, 0.015], ["C", 0.3336, 0.5017, 0.0152], ["C", 0.5015, 0.8356, 0.0129], ["C", 0.5008, 0.335, 0.0129], ["C", 0.6665, 0.6692, 0.0141], ["C", 0.8352, 0.0031, 0.0137], ["C", 0.6671, 0.1685, 0.014], ["C", 0.8331, 0.5017, 0.015], ["C", 0.0023, 0.8361, 0.013], ["C", 0.001, 0.3361, 0.0146], ["Si", 0.1669, 0.6671, 0.056], ["Si", 0.3337, 0.0004, 0.0562], ["Si", 0.1669, 0.167, 0.0566], ["Si", 0.3333, 0.5003, 0.0567], ["Si", 0.5003, 0.8338, 0.0558], ["Si", 0.5002, 0.3336, 0.0557], ["Si", 0.6664, 0.6671, 0.0562], ["Si", 0.8336, 0.0005, 0.056], ["Si", 0.6666, 0.167, 0.0561], ["Si", 0.8331, 0.4999, 0.0565], ["Si", 0.0007, 0.8339, 0.0558], ["Si", 1.0, 0.3337, 0.0564], ["C", 0.1667, 0.5, 0.0702], ["C", 0.3333, 0.8333, 0.0702], ["C", 0.1667, 1.0, 0.0702], ["C", 0.3333, 0.3333, 0.0702], ["C", 0.5, 0.6667, 0.0702], ["C", 0.5, 0.1667, 0.0702], ["C", 0.6667, 0.5, 0.0702], ["C", 0.8333, 0.8333, 0.0702], ["C", 0.6667, 1.0, 0.0702], ["C", 0.8333, 0.3333, 0.0702], ["C", 0.0, 0.6667, 0.0702], ["C", 0.0, 0.1667, 0.0702], ["Si", 0.1667, 0.5, 0.1125], ["Si", 0.3333, 0.8333, 0.1125], ["Si", 0.1667, 1.0, 0.1125], ["Si", 0.3333, 0.3333, 0.1125], ["Si", 0.5, 0.6667, 0.1125], ["Si", 0.5, 0.1667, 0.1125], ["Si", 0.6667, 0.5, 0.1125], ["Si", 0.8333, 0.8333, 0.1125], ["Si", 0.6667, 1.0, 0.1125], ["Si", 0.8333, 0.3333, 0.1125], ["Si", 0.0, 0.6667, 0.1125], ["Si", 0.0, 0.1667, 0.1125], ["C", 0.1667, 0.6667, 0.1265], ["C", 0.3333, 0.0, 0.1265], ["C", 0.1667, 0.1667, 0.1265], ["C", 0.3333, 0.5, 0.1265], ["C", 0.5, 0.8333, 0.1265], ["C", 0.5, 0.3333, 0.1265], ["C", 0.6667, 0.6667, 0.1265], ["C", 0.8333, 0.0, 0.1265], ["C", 0.6667, 0.1667, 0.1265], ["C", 0.8333, 0.5, 0.1265], ["C", 0.0, 0.8333, 0.1265], ["C", 0.0, 0.3333, 0.1265], ["Si", 0.1667, 0.6667, 0.1687], ["Si", 0.3333, 0.0, 0.1687], ["Si", 0.1667, 0.1667, 0.1687], ["Si", 0.3333, 0.5, 0.1687], ["Si", 0.5, 0.8333, 0.1687], ["Si", 0.5, 0.3333, 0.1687], ["Si", 0.6667, 0.6667, 0.1687], ["Si", 0.8333, 0.0, 0.1687], ["Si", 0.6667, 0.1667, 0.1687], ["Si", 0.8333, 0.5, 0.1687], ["Si", 0.0, 0.8333, 0.1687], ["Si", 0.0, 0.3333, 0.1687], ["C", 1.0, 0.5, 0.1826], ["C", 0.1667, 0.8333, 0.1826], ["C", 0.0, 0.0, 0.1826], ["C", 0.1667, 0.3333, 0.1826], ["C", 0.3333, 0.6667, 0.1826], ["C", 0.3333, 0.1667, 0.1826], ["C", 0.5, 0.5, 0.1826], ["C", 0.6667, 0.8333, 0.1826], ["C", 0.5, 1.0, 0.1826], ["C", 0.6667, 0.3333, 0.1826], ["C", 0.8333, 0.6667, 0.1826], ["C", 0.8333, 0.1667, 0.1826], ["Si", 1.0, 0.5, 0.2249], ["Si", 0.1667, 0.8333, 0.2249], ["Si", 0.0, 0.0, 0.2249], ["Si", 0.1667, 0.3333, 0.2249], ["Si", 0.3333, 0.6667, 0.2249], ["Si", 0.3333, 0.1667, 0.2249], ["Si", 0.5, 0.5, 0.2249], ["Si", 0.6667, 0.8333, 0.2249], ["Si", 0.5, 1.0, 0.2249], ["Si", 0.6667, 0.3333, 0.2249], ["Si", 0.8333, 0.6667, 0.2249], ["Si", 0.8333, 0.1667, 0.2249], ["C", 0.1667, 0.6667, 0.239], ["C", 0.3333, 0.0, 0.239], ["C", 0.1667, 0.1667, 0.239], ["C", 0.3333, 0.5, 0.239], ["C", 0.5, 0.8333, 0.239], ["C", 0.5, 0.3333, 0.239], ["C", 0.6667, 0.6667, 0.239], ["C", 0.8333, 0.0, 0.239], ["C", 0.6667, 0.1667, 0.239], ["C", 0.8333, 0.5, 0.239], ["C", 0.0, 0.8333, 0.239], ["C", 0.0, 0.3333, 0.239], ["H", 0.1667, 0.6667, 0.2629], ["H", 0.3333, 0.0, 0.2629], ["H", 0.1667, 0.1667, 0.2629], ["H", 0.3333, 0.5, 0.2629], ["H", 0.5, 0.8333, 0.2629], ["H", 0.5, 0.3333, 0.2629], ["H", 0.6667, 0.6667, 0.2629], ["H", 0.8333, 0.0, 0.2629], ["H", 0.6667, 0.1667, 0.2629], ["H", 0.8333, 0.5, 0.2629], ["H", 0.0, 0.8333, 0.2629], ["H", 0.0, 0.3333, 0.2629], ["Ta", 0.6742, 0.506, 0.6743], ["O", 0.3464, 0.6677, 0.6477], ["Ta", 0.552, 0.8727, 0.7498], ["N", 0.5381, 0.5232, 0.8076], ["O", 0.4916, 0.0282, 0.8364], ["O", 0.0266, 0.1965, 0.9159], ["Ta", 0.3475, 0.0094, 0.8641], ["O", 0.1782, 0.4863, 0.9164], ["N", 0.1604, 0.9061, 0.7053], ["O", 0.1875, 0.9299, 0.7811], ["Ta", 0.7727, 0.699, 0.7303], ["Ta", 0.4925, 0.3248, 0.8992], ["N", 0.8489, 0.3428, 0.9123], ["N", 0.8347, 0.1844, 0.9619], ["Ta", 0.6597, 0.1438, 0.8135], ["Ta", 0.8878, 0.0478, 0.7302], ["O", 0.795, 0.3562, 0.7377], ["O", 0.6776, 0.4849, 0.909], ["N", 0.4272, 0.6529, 0.7618], ["O", 0.9997, 0.9768, 0.6491], ["N", 0.6684, 0.0126, 0.9092], ["Ta", 0.7194, 0.5237, 0.8076], ["O", 0.1725, 0.9084, 0.8467], ["Ta", 0.96, 0.4472, 0.7619], ["O", 0.9577, 0.8037, 0.7531], ["O", 0.4678, 0.7914, 0.7067], ["La", 0.8841, 0.3345, 0.6825], ["O", 0.5848, 0.9926, 0.7821], ["O", 0.4885, 0.1229, 0.7374], ["N", 0.9892, 0.4992, 0.9624], ["Ta", 0.1525, 0.8194, 0.742], ["O", 0.0078, 0.5607, 0.8599], ["O", 0.1869, 0.0264, 0.9121], ["O", 0.0192, 0.0265, 0.9638], ["N", 0.5027, 0.1727, 0.9175], ["O", 0.6152, 0.6477, 0.7015], ["N", 0.8624, 0.644, 0.6988], ["O", 0.7013, 0.5463, 0.7573], ["O", 0.8246, 0.8456, 0.8995], ["O", 0.0057, 0.5019, 0.6484], ["Ta", 0.0087, 0.2061, 0.8148], ["O", 0.8709, 0.7516, 0.8102], ["O", 0.4865, 0.0022, 0.6496], ["O", 0.2078, 0.3429, 0.8041], ["O", 0.2713, 0.2186, 0.7028], ["O", 0.8278, 0.1658, 0.6487], ["Ta", 0.6752, 0.1568, 0.9339], ["N", 0.3319, 0.8907, 0.8981], ["O", 0.0295, 0.2994, 0.8518], ["N", 0.6428, 0.3048, 0.7929], ["O", 0.3089, 0.5104, 0.698], ["O", 0.8955, 0.9104, 0.7047], ["O", 0.0423, 0.0494, 0.824], ["Ta", 0.2727, 0.6082, 0.7323], ["Ta", 0.5827, 0.3088, 0.7503], ["O", 0.6464, 0.8209, 0.6486], ["O", 0.168, 0.336, 0.9646], ["O", 0.682, 0.3408, 0.963], ["La", 0.9383, 0.7466, 0.8681], ["O", 0.7981, 0.0835, 0.8221], ["O", 0.8245, 0.6547, 0.9649], ["Ta", 0.0, 0.8316, 0.6758], ["O", 0.6832, 0.8404, 0.9628], ["Ta", 0.9193, 0.375, 0.8694], ["Ta", 0.0038, 0.3528, 0.9388], ["O", 0.419, 0.3395, 0.7583], ["O", 0.5057, 0.6759, 0.9102], ["O", 0.154, 0.4404, 0.7542], ["O", 0.7513, 0.2785, 0.8477], ["O", 0.1484, 0.3174, 0.6482], ["Ta", 0.1575, 0.1588, 0.9345], ["O", 0.9238, 0.5483, 0.7897], ["N", 0.6779, 0.3617, 0.6507], ["O", 0.1953, 0.8469, 0.963], ["O", 0.5841, 0.3723, 0.7063], ["O", 0.4846, 0.5109, 0.9642], ["O", 0.3113, 0.1504, 0.9637], ["O", 0.5015, 0.0147, 0.9624], ["Ta", 0.3603, 0.5307, 0.9341], ["O", 0.3393, 0.8279, 0.7465], ["N", 0.4939, 0.5031, 0.6532], ["O", 0.7073, 0.0389, 0.7261], ["Ta", 0.2993, 0.3437, 0.674], ["O", 0.7136, 0.8325, 0.751], ["O", 0.1377, 0.8254, 0.6483], ["Ta", 0.8427, 0.5324, 0.9366], ["Ta", 0.6819, 0.8501, 0.9204], ["O", 0.3369, 0.6524, 0.9637], ["O", 0.9909, 0.222, 0.7127], ["Ta", 0.0141, 0.9195, 0.7921], ["O", 0.9764, 0.6711, 0.9133], ["O", 0.9767, 0.0599, 0.7696], ["O", 0.4065, 0.2154, 0.8634], ["O", 0.3312, 0.2003, 0.6481], ["O", 0.9238, 0.2861, 0.7871], ["O", 0.8272, 0.6779, 0.6467], ["N", 0.3405, 0.343, 0.9173], ["La", 0.4082, 0.0906, 0.6869], ["Ta", 0.3842, 0.4643, 0.7821], ["N", 0.0853, 0.6165, 0.7334], ["Ta", 0.3247, 0.9805, 0.9329], ["Ta", 0.497, 0.695, 0.674], ["O", 0.7427, 0.529, 0.8473]]}, "structure_after_r2scan": {"lattice_angstrom": [[9.228, 5.328, 0.0], [-9.228, 5.328, 0.0], [0.0, 0.0, 44.779]], "sites_fractional": [["Si", 0.0009, 0.5004, 0.6128], ["Si", 0.1621, 0.8333, 0.6132], ["Si", 0.996, 0.9937, 0.6136], ["Si", 0.1587, 0.3281, 0.6109], ["Si", 0.3327, 0.6669, 0.6112], ["Si", 0.3329, 0.1697, 0.6108], ["Si", 0.498, 0.4977, 0.612], ["Si", 0.6641, 0.8329, 0.6114], ["Si", 0.4982, 0.0007, 0.6132], ["Si", 0.6699, 0.3354, 0.6125], ["Si", 0.8327, 0.6666, 0.6103], ["Si", 0.8295, 0.1641, 0.6123], ["C", 0.167, 0.6688, 0.5989], ["C", 0.3303, 0.0001, 0.599], ["C", 0.1621, 0.1628, 0.5983], ["C", 0.3299, 0.4967, 0.5985], ["C", 0.499, 0.8342, 0.5979], ["C", 0.5012, 0.3343, 0.5979], ["C", 0.6637, 0.6652, 0.598], ["C", 0.8323, 0.9978, 0.5989], ["C", 0.6645, 0.1663, 0.5983], ["C", 0.8349, 0.5012, 0.5977], ["C", 0.9982, 0.8322, 0.5975], ["C", 0.9967, 0.3319, 0.5978], ["Si", 0.1666, 0.6673, 0.5562], ["Si", 0.3326, 0.9997, 0.5563], ["Si", 0.165, 0.1651, 0.5559], ["Si", 0.3328, 0.4992, 0.5558], ["Si", 0.5, 0.834, 0.5558], ["Si", 0.5007, 0.3337, 0.5557], ["Si", 0.6658, 0.666, 0.5557], ["Si", 0.8333, 0.9995, 0.5562], ["Si", 0.6661, 0.1667, 0.5562], ["Si", 0.8339, 0.4999, 0.5558], ["Si", 0.0, 0.8334, 0.5557], ["Si", 0.9992, 0.3331, 0.5558], ["C", 0.1667, 0.5, 0.5418], ["C", 0.3333, 0.8333, 0.5418], ["C", 0.1667, 1.0, 0.5418], ["C", 0.3333, 0.3333, 0.5418], ["C", 0.5, 0.6667, 0.5418], ["C", 0.5, 0.1667, 0.5418], ["C", 0.6667, 0.5, 0.5418], ["C", 0.8333, 0.8333, 0.5418], ["C", 0.6667, 1.0, 0.5418], ["C", 0.8333, 0.3333, 0.5418], ["C", 0.0, 0.6667, 0.5418], ["C", 0.0, 0.1667, 0.5418], ["Si", 0.1667, 0.5, 0.4995], ["Si", 0.3333, 0.8333, 0.4995], ["Si", 0.1667, 1.0, 0.4995], ["Si", 0.3333, 0.3333, 0.4995], ["Si", 0.5, 0.6667, 0.4995], ["Si", 0.5, 0.1667, 0.4995], ["Si", 0.6667, 0.5, 0.4995], ["Si", 0.8333, 0.8333, 0.4995], ["Si", 0.6667, 1.0, 0.4995], ["Si", 0.8333, 0.3333, 0.4995], ["Si", 0.0, 0.6667, 0.4995], ["Si", 0.0, 0.1667, 0.4995], ["C", 0.1667, 0.6667, 0.4854], ["C", 0.3333, 0.0, 0.4854], ["C", 0.1667, 0.1667, 0.4854], ["C", 0.3333, 0.5, 0.4854], ["C", 0.5, 0.8333, 0.4854], ["C", 0.5, 0.3333, 0.4854], ["C", 0.6667, 0.6667, 0.4854], ["C", 0.8333, 0.0, 0.4854], ["C", 0.6667, 0.1667, 0.4854], ["C", 0.8333, 0.5, 0.4854], ["C", 0.0, 0.8333, 0.4854], ["C", 0.0, 0.3333, 0.4854], ["Si", 0.1667, 0.6667, 0.4433], ["Si", 0.3333, 0.0, 0.4433], ["Si", 0.1667, 0.1667, 0.4433], ["Si", 0.3333, 0.5, 0.4433], ["Si", 0.5, 0.8333, 0.4433], ["Si", 0.5, 0.3333, 0.4433], ["Si", 0.6667, 0.6667, 0.4433], ["Si", 0.8333, 0.0, 0.4433], ["Si", 0.6667, 0.1667, 0.4433], ["Si", 0.8333, 0.5, 0.4433], ["Si", 0.0, 0.8333, 0.4433], ["Si", 0.0, 0.3333, 0.4433], ["C", 1.0, 0.5, 0.4294], ["C", 0.1667, 0.8333, 0.4294], ["C", 0.0, 0.0, 0.4294], ["C", 0.1667, 0.3333, 0.4294], ["C", 0.3333, 0.6667, 0.4294], ["C", 0.3333, 0.1667, 0.4294], ["C", 0.5, 0.5, 0.4294], ["C", 0.6667, 0.8333, 0.4294], ["C", 0.5, 1.0, 0.4294], ["C", 0.6667, 0.3333, 0.4294], ["C", 0.8333, 0.6667, 0.4294], ["C", 0.8333, 0.1667, 0.4294], ["Si", 1.0, 0.5, 0.3871], ["Si", 0.1667, 0.8333, 0.3871], ["Si", 0.0, 0.0, 0.3871], ["Si", 0.1667, 0.3333, 0.3871], ["Si", 0.3333, 0.6667, 0.3871], ["Si", 0.3333, 0.1667, 0.3871], ["Si", 0.5, 0.5, 0.3871], ["Si", 0.6667, 0.8333, 0.3871], ["Si", 0.5, 1.0, 0.3871], ["Si", 0.6667, 0.3333, 0.3871], ["Si", 0.8333, 0.6667, 0.3871], ["Si", 0.8333, 0.1667, 0.3871], ["C", 0.1667, 0.6667, 0.373], ["C", 0.3333, 0.0, 0.373], ["C", 0.1667, 0.1667, 0.373], ["C", 0.3333, 0.5, 0.373], ["C", 0.5, 0.8333, 0.373], ["C", 0.5, 0.3333, 0.373], ["C", 0.6667, 0.6667, 0.373], ["C", 0.8333, 0.0, 0.373], ["C", 0.6667, 0.1667, 0.373], ["C", 0.8333, 0.5, 0.373], ["C", 0.0, 0.8333, 0.373], ["C", 0.0, 0.3333, 0.373], ["H", 0.1667, 0.6667, 0.3491], ["H", 0.3333, 0.0, 0.3491], ["H", 0.1667, 0.1667, 0.3491], ["H", 0.3333, 0.5, 0.3491], ["H", 0.5, 0.8333, 0.3491], ["H", 0.5, 0.3333, 0.3491], ["H", 0.6667, 0.6667, 0.3491], ["H", 0.8333, 0.0, 0.3491], ["H", 0.6667, 0.1667, 0.3491], ["H", 0.8333, 0.5, 0.3491], ["H", 0.0, 0.8333, 0.3491], ["H", 0.0, 0.3333, 0.3491], ["Si", 0.0009, 0.5015, 0.0001], ["Si", 0.1726, 0.8354, 0.9988], ["Si", 0.0042, 0.0042, 0.9995], ["Si", 0.1699, 0.3344, 0.0018], ["Si", 0.3351, 0.6643, 0.9995], ["Si", 0.3332, 0.1656, 0.9998], ["Si", 0.4998, 0.501, 1.0], ["Si", 0.671, 0.8349, 0.9996], ["Si", 0.5014, 0.0021, 0.9999], ["Si", 0.6705, 0.3349, 0.9995], ["Si", 0.8339, 0.6662, 0.001], ["Si", 0.8354, 0.169, 0.9995], ["C", 0.1696, 0.6681, 0.0132], ["C", 0.3358, 0.0012, 0.014], ["C", 0.1694, 0.1681, 0.0147], ["C", 0.3347, 0.5003, 0.0149], ["C", 0.5021, 0.8344, 0.0126], ["C", 0.5017, 0.3336, 0.0128], ["C", 0.6677, 0.6676, 0.0139], ["C", 0.8361, 0.0017, 0.0134], ["C", 0.6677, 0.167, 0.0138], ["C", 0.8347, 0.5008, 0.0148], ["C", 0.0035, 0.8352, 0.0126], ["C", 0.0025, 0.3347, 0.0141], ["Si", 0.1671, 0.6669, 0.0558], ["Si", 0.3338, 0.0002, 0.0561], ["Si", 0.1671, 0.1668, 0.0565], ["Si", 0.3333, 0.5, 0.0565], ["Si", 0.5003, 0.8335, 0.0557], ["Si", 0.5002, 0.3332, 0.0557], ["Si", 0.6666, 0.6667, 0.0561], ["Si", 0.8339, 0.0004, 0.0558], ["Si", 0.6666, 0.1666, 0.056], ["Si", 0.8334, 0.4998, 0.0564], ["Si", 0.0009, 0.8337, 0.0556], ["Si", 0.0002, 0.3335, 0.0562], ["C", 0.1667, 0.5, 0.0702], ["C", 0.3333, 0.8333, 0.0702], ["C", 0.1667, 1.0, 0.0702], ["C", 0.3333, 0.3333, 0.0702], ["C", 0.5, 0.6667, 0.0702], ["C", 0.5, 0.1667, 0.0702], ["C", 0.6667, 0.5, 0.0702], ["C", 0.8333, 0.8333, 0.0702], ["C", 0.6667, 1.0, 0.0702], ["C", 0.8333, 0.3333, 0.0702], ["C", 0.0, 0.6667, 0.0702], ["C", 0.0, 0.1667, 0.0702], ["Si", 0.1667, 0.5, 0.1125], ["Si", 0.3333, 0.8333, 0.1125], ["Si", 0.1667, 1.0, 0.1125], ["Si", 0.3333, 0.3333, 0.1125], ["Si", 0.5, 0.6667, 0.1125], ["Si", 0.5, 0.1667, 0.1125], ["Si", 0.6667, 0.5, 0.1125], ["Si", 0.8333, 0.8333, 0.1125], ["Si", 0.6667, 1.0, 0.1125], ["Si", 0.8333, 0.3333, 0.1125], ["Si", 0.0, 0.6667, 0.1125], ["Si", 0.0, 0.1667, 0.1125], ["C", 0.1667, 0.6667, 0.1265], ["C", 0.3333, 0.0, 0.1265], ["C", 0.1667, 0.1667, 0.1265], ["C", 0.3333, 0.5, 0.1265], ["C", 0.5, 0.8333, 0.1265], ["C", 0.5, 0.3333, 0.1265], ["C", 0.6667, 0.6667, 0.1265], ["C", 0.8333, 0.0, 0.1265], ["C", 0.6667, 0.1667, 0.1265], ["C", 0.8333, 0.5, 0.1265], ["C", 0.0, 0.8333, 0.1265], ["C", 0.0, 0.3333, 0.1265], ["Si", 0.1667, 0.6667, 0.1687], ["Si", 0.3333, 0.0, 0.1687], ["Si", 0.1667, 0.1667, 0.1687], ["Si", 0.3333, 0.5, 0.1687], ["Si", 0.5, 0.8333, 0.1687], ["Si", 0.5, 0.3333, 0.1687], ["Si", 0.6667, 0.6667, 0.1687], ["Si", 0.8333, 0.0, 0.1687], ["Si", 0.6667, 0.1667, 0.1687], ["Si", 0.8333, 0.5, 0.1687], ["Si", 0.0, 0.8333, 0.1687], ["Si", 0.0, 0.3333, 0.1687], ["C", 1.0, 0.5, 0.1826], ["C", 0.1667, 0.8333, 0.1826], ["C", 0.0, 0.0, 0.1826], ["C", 0.1667, 0.3333, 0.1826], ["C", 0.3333, 0.6667, 0.1826], ["C", 0.3333, 0.1667, 0.1826], ["C", 0.5, 0.5, 0.1826], ["C", 0.6667, 0.8333, 0.1826], ["C", 0.5, 1.0, 0.1826], ["C", 0.6667, 0.3333, 0.1826], ["C", 0.8333, 0.6667, 0.1826], ["C", 0.8333, 0.1667, 0.1826], ["Si", 1.0, 0.5, 0.2249], ["Si", 0.1667, 0.8333, 0.2249], ["Si", 0.0, 0.0, 0.2249], ["Si", 0.1667, 0.3333, 0.2249], ["Si", 0.3333, 0.6667, 0.2249], ["Si", 0.3333, 0.1667, 0.2249], ["Si", 0.5, 0.5, 0.2249], ["Si", 0.6667, 0.8333, 0.2249], ["Si", 0.5, 1.0, 0.2249], ["Si", 0.6667, 0.3333, 0.2249], ["Si", 0.8333, 0.6667, 0.2249], ["Si", 0.8333, 0.1667, 0.2249], ["C", 0.1667, 0.6667, 0.239], ["C", 0.3333, 0.0, 0.239], ["C", 0.1667, 0.1667, 0.239], ["C", 0.3333, 0.5, 0.239], ["C", 0.5, 0.8333, 0.239], ["C", 0.5, 0.3333, 0.239], ["C", 0.6667, 0.6667, 0.239], ["C", 0.8333, 0.0, 0.239], ["C", 0.6667, 0.1667, 0.239], ["C", 0.8333, 0.5, 0.239], ["C", 0.0, 0.8333, 0.239], ["C", 0.0, 0.3333, 0.239], ["H", 0.1667, 0.6667, 0.2629], ["H", 0.3333, 0.0, 0.2629], ["H", 0.1667, 0.1667, 0.2629], ["H", 0.3333, 0.5, 0.2629], ["H", 0.5, 0.8333, 0.2629], ["H", 0.5, 0.3333, 0.2629], ["H", 0.6667, 0.6667, 0.2629], ["H", 0.8333, 0.0, 0.2629], ["H", 0.6667, 0.1667, 0.2629], ["H", 0.8333, 0.5, 0.2629], ["H", 0.0, 0.8333, 0.2629], ["H", 0.0, 0.3333, 0.2629], ["Ta", 0.6768, 0.5014, 0.6745], ["O", 0.3495, 0.6655, 0.6479], ["Ta", 0.5449, 0.8461, 0.7504], ["N", 0.4995, 0.4935, 0.8073], ["O", 0.4356, 0.9795, 0.8343], ["O", 0.0295, 0.1931, 0.9149], ["Ta", 0.2966, 0.9728, 0.8609], ["O", 0.1819, 0.4821, 0.9162], ["N", 0.1461, 0.8751, 0.7083], ["O", 0.1786, 0.8841, 0.7826], ["Ta", 0.7655, 0.6826, 0.734], ["Ta", 0.4983, 0.3199, 0.8943], ["N", 0.8468, 0.3318, 0.9115], ["N", 0.8359, 0.18, 0.9612], ["Ta", 0.6107, 0.1076, 0.8137], ["Ta", 0.8917, 0.0449, 0.7366], ["O", 0.7823, 0.3284, 0.7378], ["O", 0.6826, 0.4814, 0.909], ["N", 0.4271, 0.627, 0.7599], ["O", 0.9912, 0.9692, 0.6504], ["N", 0.6642, 0.0072, 0.9089], ["Ta", 0.6644, 0.4791, 0.8099], ["O", 0.1139, 0.8608, 0.8413], ["Ta", 0.9638, 0.3938, 0.758], ["O", 0.9446, 0.754, 0.7588], ["O", 0.4619, 0.7735, 0.7071], ["La", 0.8835, 0.3257, 0.6817], ["O", 0.5497, 0.9585, 0.7821], ["O", 0.4844, 0.1051, 0.7342], ["N", 0.9915, 0.4934, 0.9618], ["Ta", 0.1309, 0.7749, 0.7435], ["O", 0.9445, 0.507, 0.8562], ["O", 0.1832, 0.022, 0.912], ["O", 0.022, 0.0269, 0.9632], ["N", 0.5063, 0.1755, 0.9166], ["O", 0.6191, 0.6437, 0.7023], ["N", 0.8582, 0.6337, 0.7007], ["O", 0.6883, 0.5215, 0.7597], ["O", 0.8169, 0.8353, 0.8998], ["O", 0.0066, 0.4986, 0.6486], ["Ta", 0.9813, 0.1507, 0.8109], ["O", 0.8408, 0.6833, 0.813], ["O", 0.4896, 0.9984, 0.6492], ["O", 0.1814, 0.2889, 0.8023], ["O", 0.2593, 0.1975, 0.7015], ["O", 0.8259, 0.1609, 0.6481], ["Ta", 0.6743, 0.1521, 0.9339], ["N", 0.3167, 0.8844, 0.8962], ["O", 0.9937, 0.2621, 0.8466], ["N", 0.6132, 0.2731, 0.7932], ["O", 0.3145, 0.4976, 0.696], ["O", 0.9027, 0.8993, 0.7107], ["O", 0.9836, 0.9921, 0.8285], ["Ta", 0.276, 0.5906, 0.7305], ["Ta", 0.5781, 0.2892, 0.7477], ["O", 0.648, 0.8159, 0.6487], ["O", 0.1733, 0.3338, 0.9638], ["O", 0.6853, 0.3383, 0.9629], ["La", 0.8729, 0.6856, 0.8702], ["O", 0.7727, 0.08, 0.8154], ["O", 0.8288, 0.6532, 0.9644], ["Ta", 0.9898, 0.8248, 0.6785], ["O", 0.6813, 0.837, 0.963], ["Ta", 0.8803, 0.3257, 0.8668], ["Ta", 0.0041, 0.3482, 0.9373], ["O", 0.4058, 0.3126, 0.7566], ["O", 0.5032, 0.6715, 0.9098], ["O", 0.1718, 0.4158, 0.7536], ["O", 0.6954, 0.2216, 0.8508], ["O", 0.1509, 0.3114, 0.6483], ["Ta", 0.1625, 0.1599, 0.9342], ["O", 0.9471, 0.4685, 0.7913], ["N", 0.6829, 0.3616, 0.6507], ["O", 0.1977, 0.8475, 0.9623], ["O", 0.5804, 0.3676, 0.7066], ["O", 0.4862, 0.5054, 0.9639], ["O", 0.3139, 0.1496, 0.9632], ["O", 0.501, 0.0134, 0.9621], ["Ta", 0.3619, 0.5236, 0.9338], ["O", 0.3237, 0.7933, 0.7461], ["N", 0.4979, 0.4992, 0.6528], ["O", 0.7031, 0.0102, 0.7281], ["Ta", 0.3005, 0.3278, 0.6731], ["O", 0.7136, 0.8158, 0.7555], ["O", 0.145, 0.8365, 0.6501], ["Ta", 0.8432, 0.5253, 0.9373], ["Ta", 0.6774, 0.8446, 0.9207], ["O", 0.3389, 0.6477, 0.9633], ["O", 0.9821, 0.2036, 0.7131], ["Ta", 0.0081, 0.8636, 0.7998], ["O", 0.9749, 0.6558, 0.9118], ["O", 0.9854, 0.0064, 0.7745], ["O", 0.3733, 0.1751, 0.8632], ["O", 0.3366, 0.1932, 0.6475], ["O", 0.9236, 0.197, 0.7702], ["O", 0.8296, 0.6741, 0.6475], ["N", 0.35, 0.3399, 0.9147], ["La", 0.3779, 0.0483, 0.6856], ["Ta", 0.35, 0.4227, 0.7789], ["N", 0.0777, 0.5734, 0.7315], ["Ta", 0.3239, 0.9795, 0.9318], ["Ta", 0.4996, 0.6844, 0.6734], ["O", 0.6561, 0.4594, 0.8511]]}, "definitions": "The barrier for holes is the channel's valence edge less the insulator's, and that for electrons is the insulator's conduction edge less the channel's. By our own rule, the glass's valence edge passes over one filled level for every 20 anions, which in oxides usually puts it 0.2 to 0.7 eV under the highest, and with nitrogen can put it further. Its conduction edge passes over up to as many empty levels that are spread over fewer than ten atoms.", "run_times": ["r²SCAN and HSE06 on the channel's crystal (8 atoms): 8 s on 16 vCPUs (Intel Xeon).", "melt, quench and vibrations of the glass with PET-MAD, 6 runs (99 atoms): 1,148 to 2,768 s each on 4 vCPUs (AMD EPYC, Intel Xeon).", "r²SCAN relaxation of the glass in the DFT code, 6 runs (99 atoms): 206 to 653 s each on 16 vCPUs (AMD EPYC, Intel Xeon).", "levels of the glass in the DFT code, once with HSE06 and twice with dielectric-dependent PBE0, 6 runs (99 atoms): 255 to 843 s each on 16 vCPUs (AMD EPYC).", "melt and quench of the insulator on the channel with PET-MAD, 10 runs (271 atoms): 678 to 1,965 s each on 16 vCPUs (AMD EPYC, Intel Xeon).", "r²SCAN relaxation of the stack in the DFT code, 10 runs (367 atoms): 216 to 543 s each on 16 vCPUs (AMD EPYC, Intel Xeon)."]}